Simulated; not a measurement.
{"step": "Al(C2H5)3Cl* + Cu* → Al(C2H5)2Cl* + Cu(C2H5)*", "face": "θ-CuAl₂(001)", "about": "Part of a network of reactions for the thermal atomic layer deposition of CuAl2 on itself. The slab was cut from the crystal at rev-vdW-DF2's lattice (a = 6.044, c = 4.870 Å), and is 7.1 Å thick, with its lowest 55% of atoms held and Al outermost. In rev-vdW-DF2 it had the lowest surface energy of 29 endings of 9 low-index faces that aren't polar, each in its smallest cell, at chemical potentials midway between those of the film's equilibria with its two neighbouring solids. In rev-vdW-DF2's tests of this slab with Cl, CO and an adatom, a finer k-mesh than the energies' moved an energy of adsorption by up to 0.07 eV (5.8%), a wider cell (where the site was the same) by 0.02 eV (1.8%), and more held layers by 0.10 eV (8.0%), where the percentages are of those energies' mean size. The film is taken to be this form of the crystal, though it may grow in another, or be amorphous.", "method": "Plane-wave PAW DFT in our DFT code. rev-vdW-DF2 made the structures and vibrations, from starts that learned potentials proposed, and r²SCAN+rVV10, optB88-vdW and RPBE are single points on those structures. optB88-vdW is close kin to rev-vdW-DF2, so their agreement shows little, and RPBE has no dispersion, so it binds large fragments too weakly. A star marks what is adsorbed. Each fragment is alone in its cell on a clean face, where a film that grows is crowded and rough. Energies are electronic, with no zero-point energy unless they say so. The slab is Al64Cu24, with its lowest 48 atoms held, in a cell of 1.46 nm² by 27.5 Å, with a dipole correction. Its k-mesh is 3×3 for structures and 3×3 for energies, which are extrapolated from a Gaussian smearing of 0.2 eV. Each energy had a search for lower electronic states. rev-vdW-DF2's also tested for a magnet, and the other methods have spin only where it found one. Wavenumbers are with the slab held still, so by the reduced mass the stretch of a bond to one of its atoms is too low, by up to about half where that atom is much the lighter. Reactants and products are each at their lowest found, and apart, from runs that aren't among those timed here. Atoms count as bonded within 1.22 times the sum of their covalent radii plus 0.1 Å, and hollows of different stacking aren't told apart.", "search": "The learned potential PET-MAD began 36 scans and 80 guesses with the bonds half made, and refined the lowest, which it also tried at 24 other places. Another learned potential climbed from 32 copies of the lowest tops. DFT tried 4 of the lowest paths, and a lower one may exist. Moves between sites and conformers are taken to be faster than the step. One calculator jumped between all these structures, which is the likely cause of any warning on its trajectory's energy.", "known_errors": ["Against 15 barriers of small molecules on Ru, Rh, Ir and NiAl, derived from measurements (three are those of functionals that match molecular beams, one of them RPBE), the mean absolute error was 0.41 eV (46% of the mean size) in rev-vdW-DF2, 0.50 (55%) in r²SCAN+rVV10, 0.35 (39%) in optB88-vdW and 0.16 (18%) in RPBE. On average rev-vdW-DF2 put the 7 from the gas 0.56 eV (77%) too low, the 5 splittings on the surface 0.29 eV (31%) too low and the 3 recombinations 0.28 eV (22%) too high. In rev-vdW-DF2, 29 differences between them of over 0.2 eV (0.87 on average) were 58% off, and 86% had the right sign. So rev-vdW-DF2 missed our pass mark (0.2 eV and 25%, with differences under 50% off and 85% right in sign). RPBE met it. Trends between faces are barely tested. No measured case had a halogen, a precursor or a large ligand, or was on Mo or a silicide.", "In all 26 whole reactions that were checked against tabulated enthalpies (of metal halides, carbonyls and RuO₄), all four methods put the way from the gaseous precursor to the film too far uphill, by a mean 1.6 to 1.9 eV a molecule (47% to 57% of the mean size). Their spread doesn't show this error, and how it's shared among the steps is unknown.", "A random 162 steps were searched again on PET-MAD alone, about three times as hard and from another seed. In rev-vdW-DF2 its top was over 0.1 eV lower (about 14% of a typical barrier) in 24, and that much higher in 11. Only 10 of the lower ones were converged saddles that lead to the products, and those were at most 0.5 eV lower.", "As a test of the program alone, VASP made r²SCAN+rVV10 single points on the same structures for 1099 steps of smaller fragments without spin. Its barriers differed from our DFT code's by a mean 0.004 eV (0.6% of their mean size), and by at most 0.03."], "outcome": "On the lowest proposed path DFT couldn't converge this step's saddle, so the barrier is only an estimate, which may be too high or too low. The top is no stationary point: DFT relaxed it with its reacting coordinates held where PET-MAD's path was highest, and with springs on any other bond within the adsorbate that was about to part. ", "reaction_energy_eV": {"rev-vdW-DF2": -0.39, "r²SCAN+rVV10": -0.34, "optB88-vdW": -0.28, "RPBE": -0.49, "range": "0.21 eV, 56% of their mean size (0.11 eV without RPBE)", "signs": "agree"}, "in_rev-vdW-DF2": {"apart": {"Al(C2H5)3Cl*": "Cl to 1 Al", "Cu*": "Cu to 4 Al and 2 Cu", "Al(C2H5)2Cl*": "Al to 2 Al; Cl to 1 Al", "Cu(C2H5)*": "Cu to 4 Al and 1 Cu"}, "at_the_top": {"bonds_to_the_slab_Å": {"Cl23–Al(s)": [2.63], "Cu24–Cu(s)": [2.4], "Cu24–Al(s)": [2.49, 2.62, 2.65, 2.66]}, "own_bonds_Å": {"Al1–C2": 2.0, "C2–C5": 1.53, "Al1–C9": 2.01, "C9–C12": 1.53, "Al1–C16": 1.98, "C16–C19": 1.54, "Al1–Cl23": 2.46, "Cl23–Cu24": 2.38}, "bader_charge_e": -1.26, "bader_charges_e": {"Al1": 2.27, "C2": -0.63, "C5": 0.03, "C9": -0.61, "C12": 0.03, "C16": -0.65, "C19": 0.04, "Cl23": -0.77, "Cu24": -0.43}, "work_function_eV": {"clean": 4.06, "with_it": 4.43}, "d_band_centre_of_the_bonded_atoms_when_clean_eV": -3.8, "largest_move_of_a_slab_atom_Å": 0.28, "wavenumbers_cm-1": "24 28 32 44 54 64 70 79 90 96 101 108 129 135 148 174 197 208 219 232 238 255 278 326 486 530 550 587 613 641 837 872 900 910 925 936 984 991 1001 1097 1163 1180 1184 1192 1218 1335 1346 1356 1364 1369 1396 1426 1428 1437 1438 1451 1461 2612 2797 2862 2874 2889 2891 2896 2920 2923 2926 2946 2968 2971 2983 2991", "structure_Å": "Al1 0.00 0.00 4.00; C2 -0.13 1.91 3.44; H3 0.50 2.50 4.14; H4 0.37 2.05 2.45; C5 -1.54 2.51 3.40; H6 -1.55 3.58 3.12; H7 -2.19 1.98 2.69; H8 -2.04 2.43 4.38; C9 1.47 -1.03 3.08; H10 2.33 -0.35 2.89; H11 1.01 -1.17 2.06; C12 1.96 -2.35 3.65; H13 2.42 -2.20 4.64; H14 2.73 -2.84 3.01; H15 1.15 -3.08 3.78; C16 -0.51 -0.46 5.86; H17 0.31 -0.09 6.51; H18 -1.39 0.15 6.13; C19 -0.78 -1.94 6.17; H20 0.10 -2.57 5.97; H21 -1.60 -2.34 5.56; H22 -1.06 -2.10 7.23; Cl23 -1.80 -1.10 2.72; Cu24 -0.46 -2.53 1.36; Al(s) -1.58 -0.43 0.18; Cu(s) -0.56 -2.47 -1.04; Al(s) -2.58 -3.56 0.11; Al(s) 0.49 -4.52 0.23; Al(s) 1.58 -1.60 0.00"}}, "doubts": ["Some of these results are doubtful; see the notes after them."], "notes_on_the_results": {"doubts": ["Cu* moves distant atoms of the slab by up to 0.63 Å, so its energy may include a change of the face itself."]}, "run_times": ["a search for a fragment's poses with the learned potential PET-MAD (111 atoms): 1,169 s on 16 vCPUs (AMD EPYC).", "a search for a step's saddles with the learned potential PET-MAD (112 atoms): 4,216 s on 16 vCPUs (AMD EPYC).", "rev-vdW-DF2 search for a saddle and its ends in our DFT code, with the learned potential PET-MAD choosing the steps (112 atoms): 10,938 s on 32 vCPUs (Intel Xeon).", "rev-vdW-DF2 relaxation of a slab in our DFT code (88 atoms): 45 s on 16 vCPUs (AMD EPYC).", "rev-vdW-DF2 single point on a slab in our DFT code, with a search for lower electronic states, 3 runs (88 to 112 atoms): 40 to 754 s each on 16 vCPUs (AMD EPYC).", "r²SCAN+rVV10 single point on a slab in our DFT code, with a search for lower electronic states, 2 runs (88 to 112 atoms): 124 to 500 s each on 16 vCPUs (AMD EPYC, Intel Xeon).", "optB88-vdW single point on a slab in our DFT code, with a search for lower electronic states, 2 runs (88 to 112 atoms): 56 to 136 s each on 16 vCPUs (AMD EPYC, Intel Xeon).", "RPBE single point on a slab in our DFT code, with a search for lower electronic states, 2 runs (88 to 112 atoms): 32 to 48 s each on 16 vCPUs (AMD EPYC).", "searches for saddles and their ends with a learned potential, and not DFT (112 atoms): 15 s on one shared H100.", "rev-vdW-DF2 force constants of an adsorbate by finite differences in our DFT code, 4 runs (112 atoms): 926 to 2,470 s each on 16 vCPUs (AMD EPYC, Intel Xeon)."]}